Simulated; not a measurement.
{"conductor": "CuAl2 (θ phase)", "boundary": "(211) twin boundary", "disorientation_deg": 68, "guest": "N as an interstitial", "series": ["The resistance that guests add to the (211) twin boundary of CuAl2 (θ phase)", "The resistance that N adds to conductors' grain boundaries"], "method": "Landauer transmission at zero bias between two semi-infinite perfect crystals, from plane-wave PAW DFT in our DFT code, in r²SCAN, PBEsol and LAK (the meta-GGA of Lebeda, Aschebrock and Kümmel), all on one structure. The junction's potential comes from a slab of 121 atoms, with about 15 Å or more of each crystal, k-points that span 38 Å or more, a Gaussian smearing of 0.1 eV and no search for lower electronic states. Each crystal's potential comes from a bulk run of its own. The plane waves fade out smoothly around 510 eV in r²SCAN, 480 eV in PBEsol and 570 eV in LAK. The conductance per area, G, is averaged over the electrons' energies at 300 K, with the atoms at rest, and is summed over 1,078 inequivalent k-points in r²SCAN, which the program refined. With G₁ and G₂ the perfect crystals' ballistic conductances, the specific resistance is 1/G − (1/G₁ + 1/G₂)/2, a formula that takes the arriving electrons' directions to be randomised. 1 fΩ m² is 10⁻¹⁵ Ω m². Those sizes and methods are of the cell with 2.71 guests per nm². The clean boundary has the same cutoffs, in its own repeat.", "structure_found_by": "The clean boundary is flat, ordered and at 0 K. 873 trials on interatomic potentials, ranked by the learned potential PET-MAD, proposed its forms, at the crystal's own composition. r²SCAN relaxed the best in a periodic bicrystal, whose boundaries are about 14 Å apart, and this is the lowest that ended soundly, or the simplest that ties with it. It was then set between two perfect crystals at r²SCAN's lattice, which were held at the offset of that bicrystal's grains, and r²SCAN relaxed the 19 Å between them again, in a slab with about 7 Å or more of each. At 1.36 guests per nm², a learned potential proposed the guest's sites, r²SCAN relaxed 6 of them, and the lowest sound one was taken. Each denser cell starts from that site in a smaller repeat, with no new search, so it needn't be the lowest form at its coverage, and whether it would form wasn't calculated. Every cell was relaxed as a bicrystal with guests at one of its two boundaries, whose grains could part and slide, and then between perfect crystals as the clean one was. The guests are an ordered array, and not a random one. The dilute guest had no moment over 0.1 μB, so no cell has spin.", "tests": "On 15 ordered grain boundaries in 11 conductors, 25 Å of each crystal in the slab changed the resistance by at most 0.5%. Relaxing a region about 10 Å thicker around each of those boundaries changed its resistance by at most 2%. As a second code, SIESTA with TBtrans repeated 200 of our smaller ordered boundaries in PBEsol, on the same structures and by the same formula. Of those, 95 had a guest, and 183 were drawn at random. It gave no result on 2 more. Our DFT code's whole resistance differed from SIESTA's by a median 1.3%, and by at most 20%. In seven null tests, in which the guest was the host's own atom in a shaken supercell, the resistance came within 1.5% of the clean boundary's, and our margin for a real change is twice that. Without the refined run, what the guests add in the main method moved by a median 0.2% of the clean boundary's resistance, and by at most 3%, in 51 cells of 19 cases. A null test at copper's coherent twin was then 3.6% off, so without that run the margin is 7% at a boundary that reflects under a tenth.", "lab_check": "We found no usable measurement of what a known amount of an impurity adds to a boundary's resistance. On elemental metals' clean boundaries this method missed its lab check, as in earlier studies, since real polycrystals resisted up to several times as much.", "doubts": ["Some of these results are doubtful; see the notes after them."], "the_dilute_site": {"about": "In r²SCAN, PBEsol and RPBE, on r²SCAN's structures, scaled to each method's lattice, at a fixed length and at 0 K. A negative energy favours the boundary over the guest's lowest such site in the bulk. In 20 tests, twice the area moved such an energy by about 0.04 eV on average (3 to 6% of the mean size), and by 0.2 eV at most. The lab check above isn't of these energies.", "sort": "an added atom", "distance_from_the_boundary's_plane_A": 0.42, "segregation_energy_eV": {"r²SCAN": -0.22, "PBEsol": -0.24, "RPBE": -0.24}}, "by_coverage": [{"guests_per_nm2": 1.36, "guests'_spacing_along_their_rows_and_between_those_A": [8.4, 8.8], "doubts": ["Some of these results are doubtful; see the notes after them."], "results": {"r²SCAN": {"specific_resistance_fOhm_m2": 0.968, "conductance_per_fOhm_m2": 0.4956, "perfect_crystal's_ballistic_conductance_per_fOhm_m2": 0.952, "percent_of_channels_reflected": 48.0, "program's_estimate_of_the_k_sum's_error_in_the_conductance_percent": 0.8}, "PBEsol": {"specific_resistance_fOhm_m2": 0.921, "conductance_per_fOhm_m2": 0.5168, "perfect_crystal's_ballistic_conductance_per_fOhm_m2": 0.986, "percent_of_channels_reflected": 47.6, "program's_estimate_of_the_k_sum's_error_in_the_conductance_percent": 0.8}, "LAK": {"specific_resistance_fOhm_m2": 1.0, "conductance_per_fOhm_m2": 0.4827, "perfect_crystal's_ballistic_conductance_per_fOhm_m2": 0.933, "percent_of_channels_reflected": 48.3, "program's_estimate_of_the_k_sum's_error_in_the_conductance_percent": 0.8}}, "clean_boundary's_specific_resistance_fOhm_m2": {"r²SCAN": 0.914, "PBEsol": 0.867, "LAK": 0.948}, "added_resistance_fOhm_m2": {"r²SCAN": 0.054, "PBEsol": 0.054, "LAK": 0.052}, "added_as_percent_of_the_clean": {"r²SCAN": 6, "PBEsol": 6, "LAK": 5}, "agreement": "All 3 methods with a value have it raise the resistance, by 5% to 6%.", "in_r²SCAN": {"guest's_neighbours_within_1.25_times_its_shortest_bonds_A": {"Al": [1.85, 1.86, 1.86, 1.92]}, "widening_over_the_clean_boundary_A": 0.06, "grains'_slide_from_the_start_A": 0.05, "largest_change_in_a_distance_under_3.5_A_from_the_start_A": 0.04, "guest's_Bader_charge_e": "left out, as the program doubted its basins"}, "notes_on_the_results": {"doubts": ["In r²SCAN and PBEsol and LAK this cell or the clean one lacks the second, refined self-consistent run, so their difference is less sure."]}}, {"guests_per_nm2": 2.71, "guests'_spacing_along_their_rows_and_between_those_A": [4.9, 7.6], "doubts": ["Some of these results are doubtful; see the notes after them."], "results": {"r²SCAN": {"specific_resistance_fOhm_m2": 1.03, "conductance_per_fOhm_m2": 0.4801, "perfect_crystal's_ballistic_conductance_per_fOhm_m2": 0.951, "percent_of_channels_reflected": 49.5, "program's_estimate_of_the_k_sum's_error_in_the_conductance_percent": 0.7}, "PBEsol": {"specific_resistance_fOhm_m2": 0.979, "conductance_per_fOhm_m2": 0.502, "perfect_crystal's_ballistic_conductance_per_fOhm_m2": 0.987, "percent_of_channels_reflected": 49.2, "program's_estimate_of_the_k_sum's_error_in_the_conductance_percent": 0.7}, "LAK": {"specific_resistance_fOhm_m2": 1.07, "conductance_per_fOhm_m2": 0.4675, "perfect_crystal's_ballistic_conductance_per_fOhm_m2": 0.932, "percent_of_channels_reflected": 49.8, "program's_estimate_of_the_k_sum's_error_in_the_conductance_percent": 0.7}}, "clean_boundary's_specific_resistance_fOhm_m2": {"r²SCAN": 0.914, "PBEsol": 0.867, "LAK": 0.948}, "added_resistance_fOhm_m2": {"r²SCAN": 0.117, "PBEsol": 0.112, "LAK": 0.118}, "added_as_percent_of_the_clean": {"r²SCAN": 13, "PBEsol": 13, "LAK": 12}, "agreement": "All 3 methods with a value have it raise the resistance, by 12% to 13%.", "in_r²SCAN": {"guest's_neighbours_within_1.25_times_its_shortest_bonds_A": {"Al": [1.85, 1.85, 1.87, 1.93]}, "widening_over_the_clean_boundary_A": 0.11, "grains'_slide_from_the_start_A": 0.06, "largest_change_in_a_distance_under_3.5_A_from_the_start_A": 0.15, "guest's_Bader_charge_e": "left out, as the program doubted its basins"}, "notes_on_the_results": {"doubts": ["In r²SCAN and PBEsol and LAK this cell or the clean one lacks the second, refined self-consistent run, so their difference is less sure."]}}], "the_boundary": {"about": "In r²SCAN, for the clean boundary in the periodic bicrystal. A bond joins unlike atoms within 3.2 Å. An atom is disturbed if its neighbours lie, as a root mean square, over a tenth of the shortest bond from their places in either grain.", "lattice_constants_A": [6.001, 6.001, 4.8], "energy_J_m2": 0.283, "excess_volume_A3_per_A2": 0.0, "repeat's_area_A2": 36.9, "the_boundary's_plane_is": "no mirror or glide plane", "disturbed_atoms_per_nm2": 35.2, "net_bonds_missing_per_nm2": 2.7, "shortest_distances_A": {"bicrystal": {"Al–Al": 2.63, "Al–Cu": 2.45, "Cu–Cu": 2.38}, "bulk": {"Al–Al": 2.7, "Al–Cu": 2.56, "Cu–Cu": 2.4}}}, "structure_at_2.71_guests_per_nm2": {"guest's_place_among_the_atoms_between_counted_from_0": 24, "repeat_in_the_plane_A": [[7.6847, 0.0, 0.0], [0.8445, 4.8015, 0.0]], "lower_crystal": {"fills_the_heights_below_A": 4.826, "vectors_A": [[0.8445, 4.8015, 0.0], [-7.6847, 0.0, 0.0], [-3.8423, -1.8753, 2.3425]], "atoms_A": [["Cu", 8.467, 4.681, 6.583], ["Cu", 6.968, 6.145, 7.755], ["Al", 12.306, 5.282, 8.288], ["Al", 6.971, 3.669, 8.392], ["Al", 9.963, 3.138, 7.967], ["Al", 9.315, 5.813, 8.713]]}, "atoms_between_A": [["Cu", 2.289, 3.22, 5.408], ["Al", 5.283, 0.217, 5.622], ["Al", 7.633, 2.351, 5.94], ["Al", 2.299, 0.744, 6.067], ["Al", 4.636, 2.884, 6.371], ["Cu", 8.482, 4.68, 6.586], ["Cu", 6.134, 1.347, 7.74], ["Al", 2.297, 3.133, 7.971], ["Al", 3.786, 0.471, 8.311], ["Al", 6.956, 3.677, 8.36], ["Al", 0.811, 0.996, 8.709], ["Cu", 4.626, 2.798, 8.923], ["Cu", 3.153, 4.225, 10.159], ["Al", 6.146, 1.268, 10.282], ["Al", 0.778, 3.396, 10.548], ["Al", 3.224, 1.75, 10.806], ["Al", 5.538, 3.926, 11.066], ["Cu", 0.83, 0.945, 11.24], ["Cu", 6.964, 2.362, 12.374], ["Al", 3.316, 4.246, 12.689], ["Al", 7.995, 4.606, 13.103], ["Al", 4.74, 1.616, 13.12], ["Al", 1.513, 1.895, 13.452], ["Cu", 5.559, 3.991, 13.711], ["N", 1.885, 3.691, 13.729], ["Cu", 6.983, 2.45, 14.889], ["Al", 3.262, 0.687, 15.227], ["Al", 1.656, 3.538, 15.584], ["Al", 6.108, 0.194, 15.697], ["Al", 4.722, 2.852, 15.907], ["Cu", 0.904, 1.188, 16.078], ["Cu", 3.201, 4.432, 17.27], ["Al", 7.043, 2.654, 17.469], ["Al", 4.674, 0.504, 17.897], ["Al", 2.372, 2.113, 17.934], ["Al", 0.026, 0.006, 18.229], ["Cu", 4.71, 2.98, 18.468], ["Cu", 6.213, 1.525, 19.63], ["Al", 3.212, 4.525, 19.835], ["Al", 0.867, 2.392, 20.156], ["Al", 6.199, 3.995, 20.283], ["Al", 3.855, 1.855, 20.588], ["Cu", 0.023, 0.064, 20.79], ["Cu", 2.355, 3.398, 21.961], ["Al", 6.205, 1.606, 22.182], ["Al", 4.7, 4.268, 22.509], ["Al", 1.513, 1.07, 22.615], ["Al", 7.697, 3.741, 22.928], ["Cu", 3.857, 1.945, 23.146]], "upper_crystal": {"fills_the_heights_above_A": 23.727, "vectors_A": [[-0.8445, -4.8015, 0.0], [7.6847, 0.0, 0.0], [3.8423, 1.8753, 2.3425]], "atoms_A": [["Cu", 0.01, 0.065, 20.799], ["Cu", 1.509, -1.398, 21.97], ["Al", -3.829, -0.535, 22.503], ["Al", 1.506, 1.078, 22.608], ["Al", -1.486, 1.609, 22.182], ["Al", -0.838, -1.066, 22.929]]}}, "notes_on_the_results": {"doubts": ["Its disturbed atoms lie in separate layers, or spread over more than 9 Å, so it may include a fault beside the named boundary, and its values are those of the whole."]}, "run_times": ["r²SCAN relaxation between two leads, in our DFT code (84 atoms): 11 s on one H200.", "r²SCAN relaxation of a bicrystal and its third vector, in our DFT code, 2 runs (144 to 145 atoms): 54 to 189 s each on 32 vCPUs (AMD EPYC, Intel Xeon).", "r²SCAN relaxation between two leads, in our DFT code, 2 runs (85 to 169 atoms): 64 to 98 s each on 32 vCPUs (AMD EPYC).", "r²SCAN transmission in our DFT code (241 atoms): 292 s on one H100.", "PBEsol transmission in our DFT code (241 atoms): 281 s on one H100.", "LAK transmission in our DFT code (241 atoms): 348 s on one H100.", "r²SCAN transmission in our DFT code, 2 runs (120 to 121 atoms): 2,696 to 3,571 s each on 32 vCPUs (Intel Xeon).", "PBEsol transmission in our DFT code, 2 runs (120 to 121 atoms): 1,991 to 3,435 s each on 32 vCPUs (AMD EPYC 9755, Intel Xeon).", "LAK transmission in our DFT code, 2 runs (120 to 121 atoms): 1,526 to 2,029 s each on 32 vCPUs (AMD EPYC, Intel Xeon).", "r²SCAN relaxation of a bicrystal and its third vector, in our DFT code, 2 runs (72 to 73 atoms): 78 to 112 s each on 16 vCPUs (AMD EPYC, AMD EPYC 9755)."]}